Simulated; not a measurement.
{"property": "XPS core-level shifts at a defect", "host": "silicon", "formula": "Si", "space_group": "Fd-3m", "defect": "an interstitial Si", "symbol": "Si_i(+2)", "charge": 2, "series": ["Core-level shifts of the host's atoms around native defects in silicon"], "method": "Every value is calculated by DFT, and not measured, in the plane-wave PAW program VASP 6.6.1. The cell has 216 sites, on a lattice from r²SCAN in our DFT code, with one mean-value k-point, a cutoff of 320 eV and the PAW files Si_GW. The start is the lowest state of this charge in an earlier search of many sites, shapes and spins, in r²SCAN and HSE06. Its relaxation is in the meta-GGA r²SCAN, as a closed shell. That state's bonds, charges and core levels are used to choose at most three atoms, within 5.5 Å of the defect. On that structure, r²SCAN, the screened hybrid HSE06 and the GGA PBEsol give each one's binding energy as the difference of two total energies (ΔSCF), without and with a whole core hole. Its electron leaves the cell, the valence electrons relax, and the atoms and the other core electrons are held. The hole has no spin, and there is no spin–orbit coupling. Such an energy holds a constant of the PAW file, so only its shift is given, from a reference in the same supercell. Our own code aligns each cell with the perfect one by its far atoms' core levels, and takes out the potential of a charged defect's images, as Kumagai and Oba's point charges (Phys. Rev. B 89, 195205) in the crystal's calculated static permittivity. The warm-ups start from neutral atoms' density, which in a charged cell draws a harmless warning from VASP's mixer (BRMIX).", "definitions": "A positive shift is to a higher binding energy. It's that between two peaks of one sample, with one Fermi level, in the limit of few defects. A defect that moves the Fermi level also moves all the peaks together, which isn't counted. A charged defect's own potential is counted, with no screening by free carriers or by a nearby defect of the other sign. The initial-state part is from the Kohn–Sham core level in the ground state, and the screening part is the rest, which is negative where the electrons screen the hole better than at the reference. The final state is the one that an SCF with a closed shell reached, and there are no satellites, widths or intensities. Few atoms lie beside a dilute defect, so a shift doesn't show that its peak could be seen. A small v is a vacancy.", "lab_check": "This method missed its lab check, whose mark was a mean miss of 25%. On 36 shifts of a host's atom with one or two known bonds changed, r²SCAN's mean miss was 0.63 eV, or 56% of the measured shifts' mean size (59% in HSE06 and 52% in PBEsol). Of the 34 that were measured at 0.3 eV or more, it gave 33 the right sign and 1 almost no shift, but it gave the smaller shift of Si–H in silicon the wrong sign. All are lines of O, C, Si, Ge or As, so no metal's line was checked, and none was measured at a lone defect in a bulk crystal. They are of the same bond at a surface, at an interface or in a film, where its strain, screening and charge differ. Our shift was too large in 13 of the 14 where our defect was charged (mostly O–H), and too small in 15 of the 22 where it was neutral. On 6 shifts between two forms of a guest, mostly in heavily doped or implanted samples, r²SCAN's mean miss was 2.55 eV (89%), with every sign right. Most of that miss is from two shifts in SiO₂ between forms of opposite charge, which it made about 2.5 times too large.", "known_error": "In our tests in r²SCAN, a cell about twice as large moved 35 shifts at 16 charged defects by a mean 0.02 eV (1.5% of their mean size) and at most 0.08, and 12 shifts at 6 neutral ones by a mean 0.04 eV (6%) and at most 0.15, at a deep defect in silicon. A cutoff of 600 eV with harder PAW files for the light elements moved 20 shifts by a mean 0.01 eV (0.7%). Like atoms' core levels in the perfect cells differ by up to 0.04 eV, and mostly by under 0.01, so a shift of under 0.1 eV means little. Searching 61 defects again, with three times the random moves, found a lower state at 7 of their 183 stable charges (4%).", "notes": ["With one k-point, atoms that should be alike beside a deep defect in silicon can differ in their places and shifts, and the most shifted of them is the one given. ", "In our tests on a few gas molecules, the frozen core of this PAW file for Si made Si 2p shifts about 10% larger than all-electron ΔSCF's in PySCF with bonds to F or Cl, and about 20% with bonds to O."], "lines": [{"line": "Si 2p", "atom": "Si1", "which": "part of the defect itself, on no site of Si's own or sharing one", "neighbours_in_r²SCAN": "10 Si at 2.46 to 2.78 Å", "against": "the line of Si in the perfect crystal", "shift_eV": {"r²SCAN": 1.95, "HSE06": 2.17, "PBEsol": 1.77}, "agreement_between_methods": "The three methods agree on the sign. They span 0.40 eV, or 20% of their mean size.", "parts_in_r²SCAN_eV": {"initial_state": 2.02, "screening": -0.07}, "alignment_and_images_included_in_r²SCAN_eV": 0.47, "reference_sites_in_r²SCAN": [{"neighbours": "4 Si at 2.36 Å"}]}], "structure_in_r²SCAN": {"shape": "One Si lies between the sites, with 10 Si at 2.46 to 2.78 Å.", "largest_force_eV_per_Å": 0.02, "triplet_above_the_closed_shell_at_this_structure_and_k_point_eV": 1.0, "nearest_and_most_shifted_atoms": {"columns": "atom, x, y and z (Å from the defect's middle), and initial-state shift (eV; Si 2p) from its own site in the perfect crystal, or for one of the defect's own atoms from its reference", "rows": ["Si1 0.000 0.000 0.000 +2.02", "Si2 1.420 -1.417 -1.419 +1.14", "Si3 1.417 1.423 1.421 +1.13", "Si4 -1.421 1.424 -1.417 +1.13", "Si5 -1.424 -1.418 1.425 +1.15", "Si6 -0.001 -2.770 0.002 +0.99", "Si7 -0.001 0.005 -2.772 +0.98", "Si8 2.772 0.004 0.002 +0.98", "Si9 -2.775 0.004 0.002 +0.98", "Si10 -0.002 0.005 2.776 +0.98", "Si11 -0.001 2.778 0.001 +0.98", "Si12 -1.379 -4.096 -1.379 +0.55", "Si13 1.379 -4.098 1.379 +0.55", "Si14 -1.379 -1.372 -4.101 +0.55", "Si15 1.379 -1.373 4.102 +0.55", "Si16 -4.102 -1.373 -1.378 +0.55"]}, "primitive_cell_Å": ["0.0000 2.7221 -2.7221", "-2.7221 -2.7221 0.0000", "0.0000 2.7221 2.7221"], "supercell_matrix": [[-3, -6, -3], [-3, 0, 3], [-3, 0, -3]], "nearest_image_Å": 16.3}, "run_times": ["r²SCAN relaxation in VASP, with core levels and a triplet's single point (217 atoms): 1,278 s on 16 vCPUs (AMD EPYC).", "r²SCAN relaxation of the perfect cell in VASP, with core levels and Bader charges (216 atoms): 466 s on 16 vCPUs (AMD EPYC).", "r²SCAN single point in VASP, and its Bader charges in critic2 (216 atoms): 447 s on 16 vCPUs (Intel Xeon).", "r²SCAN single points without a core hole and with each, in VASP, from a semilocal warm-up, 2 runs (216 to 217 atoms): 454 to 488 s each on 16 vCPUs (AMD EPYC, Intel Xeon).", "HSE06 single point without a core hole, in VASP, from a semilocal warm-up, 2 runs (216 to 217 atoms): 1,171 to 1,251 s each on 16 vCPUs (AMD EPYC).", "HSE06 single point with a core hole, in VASP, from a semilocal warm-up, 2 runs (216 to 217 atoms): 870 to 1,184 s each on 16 vCPUs (AMD EPYC).", "PBEsol single points without a core hole and with each, in VASP, from a semilocal warm-up, 2 runs (216 to 217 atoms): 269 to 297 s each on 16 vCPUs (AMD EPYC).", "PBEsol single point without a core hole, in VASP, from a semilocal warm-up (216 atoms): 156 s on 16 vCPUs (AMD EPYC)."]}